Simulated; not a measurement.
{"formula": "Ba3Ga2As4", "space_group": "C2/c", "property": "electric field gradients and quadrupole couplings", "method": {"name": "r²SCAN+rVV10", "program": "dft", "known_error": "In our tests on 74 crystals, 83 quadrupole couplings of various elements lay typically 10% from the measured ones, and within 25% four times in five, though small ones can be far off."}, "notes": ["The gradients are for atoms at rest. Vzz is the tensor's principal value of largest size. A coupling is the size of eQVzz/h, for the isotope's tabulated quadrupole moment Q (Stone, IAEA, INDC(NDS)-0833, 2021). A site's number counts its element's sites in the structure's order.", "The remaining notes are on the crystal's structure and ground state.", "The gap in r²SCAN+rVV10 is typically 20 to 30% too narrow, by our tests."], "caution": "Some of these results are doubtful; see the notes after them.", "values": {"sites": {"Ba1": {"Vzz_1e21_V_per_m2": -5.33, "asymmetry": 0.16, "isotope": "137Ba", "quadrupole_coupling_size_MHz": 30.4, "highest_NQR_line_MHz": 15.3}, "Ba2": {"Vzz_1e21_V_per_m2": -7.54, "asymmetry": 0.99, "isotope": "137Ba", "quadrupole_coupling_size_MHz": 43.0, "highest_NQR_line_MHz": 24.8}, "Ga": {"Vzz_1e21_V_per_m2": -0.42, "asymmetry": 0.76, "isotope": "69Ga", "quadrupole_coupling_size_MHz": 1.73, "highest_NQR_line_MHz": 0.942}, "As1": {"Vzz_1e21_V_per_m2": -13.6, "asymmetry": 0.24, "Vzz_axis": "at 89° to its shortest bond (to Ga)", "isotope": "75As", "quadrupole_coupling_size_MHz": 102, "highest_NQR_line_MHz": 51.5}, "As2": {"Vzz_1e21_V_per_m2": -16.0, "asymmetry": 0.89, "Vzz_axis": "at 89° to its shortest bond (to Ga)", "isotope": "75As", "quadrupole_coupling_size_MHz": 120, "highest_NQR_line_MHz": 67.5}}}, "structure": {"cell": {"a": 13.88, "b": 10.774, "c": 7.183, "beta": 94.09}, "sites": [["Ba", "4e", 0, 0.1028, 0.25], ["Ba", "8f", 0.131, 0.3743, 0.5767], ["Ga", "8f", 0.203, 0.1206, 0.9343], ["As", "8f", 0.1205, 0.3174, 0.0319], ["As", "8f", 0.1628, 0.0771, 0.596]], "relaxed_in": "r²SCAN+rVV10", "starting_structure": "a guess, made by putting other elements into another crystal's structure, and relaxing or resizing it with learned potentials"}, "ground_state": {"method": "r²SCAN+rVV10", "program": "dft", "energy_above_hull_meV_per_atom": 12, "magnetic_order": "none"}, "notes_on_the_results": {"notes": ["By Löwdin's projections, As1's p orbital along the axis of Vzz holds 1.45 electrons, and the two across it 1.21 each on average; As2's p orbital along the axis of Vzz holds 1.44 electrons, and the two across it 1.20 each on average. These counts move charge from anions to cations, so they compare only between sites with like neighbours, and to about 0.03 electron. In our tests such counts followed large changes of a gradient, but not always those of about 10%.", "Where the asymmetry is near 1, Vzz's sign and axis say little."]}, "run_times": {"this_property": ["r²SCAN+rVV10 single point with electric field gradients (18 atoms, 80 k-points): 20 s on 16 vCPUs (AMD EPYC).", "r²SCAN+rVV10 single point (18 atoms, 80 k-points): 22 s on 16 vCPUs (AMD EPYC).", "Together these used 11 vCPU-minutes."]}}